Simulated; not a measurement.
{"series": "Capture at the levels of Ca_Ga–In_Ga in wurtzite GaN", "what_changes": "the charge", "about": "These values are gathered from the members' own records, and the series may have further members that aren't given here. A pair of members is compared in the methods that have both. The methods disagree on it if two put it in opposite orders, each by more than any stated margin, and it's otherwise too close to tell if one is within that margin. Signs are counted likewise. A percentage is null where the mean size is within the margin. Agreement between methods doesn't show that they're right.", "quantities": [{"quantity": "the level above the valence band, in eV", "methods_and_checks": ["DFT, in supercells of 120 to 224 sites, with the screened hybrid HSE06, r²SCAN with 1/ε∞ of exact exchange (DD-r²SCAN), the middle-range hybrid HISS and plain r²SCAN. Each has its own band edges and its own curves, along the line between the two charges' minima. A small v is a vacancy. HSE06's levels passed their lab check, missing 55 measured ones, mostly in Si, Ge and GaN, by 0.13 eV on average (10% of the gap), while HISS's and r²SCAN's failed it. HSE06's differences within a host missed by 0.14 eV, nearly their own mean size, its only three in oxides were about 0.4 eV too shallow, and no gate oxide or silicon nitride was checked."], "members": [{"member": "(+1/0)", "note": "Its own record has further notes. It's outside the gap in r²SCAN.", "HSE06": 0.08, "DD-r²SCAN": 0.37, "HISS": 0.41, "r²SCAN": -0.15}, {"member": "(0/-1)", "note": "Its own record has further notes.", "HSE06": 0.52, "DD-r²SCAN": 0.8, "HISS": 0.88, "r²SCAN": 0.18}], "agreement": {"margin": 0.03, "all methods": {"on_each_member's_sign": {"agree": 1, "disagree": 1}, "on_each_pair's_order": {"agree": 1, "disagree": 0}}, "DD-r²SCAN against HSE06": {"on_each_member's_sign": {"agree": 2, "disagree": 0}, "on_each_pair's_order": {"agree": 1, "disagree": 0}, "mean_difference": 0.285, "mean_absolute_difference_as_percent_of_the_mean_size": 95.0, "mean_absolute_difference_in_changes_between_members_as_percent_of_their_mean_size": 2.3}, "HISS against HSE06": {"on_each_member's_sign": {"agree": 2, "disagree": 0}, "on_each_pair's_order": {"agree": 1, "disagree": 0}, "mean_difference": 0.345, "mean_absolute_difference_as_percent_of_the_mean_size": 115.0, "mean_absolute_difference_in_changes_between_members_as_percent_of_their_mean_size": 6.8}, "r²SCAN against HSE06": {"on_each_member's_sign": {"agree": 1, "disagree": 1}, "on_each_pair's_order": {"agree": 1, "disagree": 0}, "mean_difference": -0.285, "mean_absolute_difference_as_percent_of_the_mean_size": 95.0, "mean_absolute_difference_in_changes_between_members_as_percent_of_their_mean_size": 25.0}}}, {"quantity": "the mean of the two charges' relaxation energies, in eV", "methods_and_checks": ["DFT, in supercells of 120 to 224 sites, with the screened hybrid HSE06, r²SCAN with 1/ε∞ of exact exchange (DD-r²SCAN), the middle-range hybrid HISS and plain r²SCAN. Each has its own band edges and its own curves, along the line between the two charges' minima. A small v is a vacancy. These missed their lab check: 20 in HSE06, mostly in GaN, were too large by 0.17 eV on average (53% of their mean), as an offset and not a factor, though changes within a host were good to 28%."], "members": [{"member": "(+1/0)", "note": "Its own record has further notes. HSE06's and DD-r²SCAN's rest on an extended curve.", "HSE06": 0.52, "DD-r²SCAN": 0.58, "HISS": 0.72, "r²SCAN": 0.16}, {"member": "(0/-1)", "note": "Its own record has further notes. HSE06's, DD-r²SCAN's and r²SCAN's rest on an extended curve.", "HSE06": 0.56, "DD-r²SCAN": 0.62, "HISS": 0.72, "r²SCAN": 0.22}], "agreement": {"margin": 0.03, "all methods": {"on_each_member's_sign": {"agree": 2, "disagree": 0}, "on_each_pair's_order": {"agree": 0, "disagree": 0, "too_close_to_tell": 1}}, "DD-r²SCAN against HSE06": {"on_each_member's_sign": {"agree": 2, "disagree": 0}, "on_each_pair's_order": {"agree": 1, "disagree": 0}, "mean_difference": 0.06, "mean_absolute_difference_as_percent_of_the_mean_size": 11.1, "mean_absolute_difference_in_changes_between_members_as_percent_of_their_mean_size": 0.0}, "HISS against HSE06": {"on_each_member's_sign": {"agree": 2, "disagree": 0}, "on_each_pair's_order": {"agree": 0, "disagree": 0, "too_close_to_tell": 1}, "mean_difference": 0.18, "mean_absolute_difference_as_percent_of_the_mean_size": 33.3, "mean_absolute_difference_in_changes_between_members_as_percent_of_their_mean_size": 100.0}, "r²SCAN against HSE06": {"on_each_member's_sign": {"agree": 2, "disagree": 0}, "on_each_pair's_order": {"agree": 1, "disagree": 0}, "mean_difference": -0.35, "mean_absolute_difference_as_percent_of_the_mean_size": 64.8, "mean_absolute_difference_in_changes_between_members_as_percent_of_their_mean_size": 50.0}}}, {"quantity": "the classical barrier to capturing a hole, in eV, where the level is in the gap and the curves give one under 2.5", "methods_and_checks": ["DFT, in supercells of 120 to 224 sites, with the screened hybrid HSE06, r²SCAN with 1/ε∞ of exact exchange (DD-r²SCAN), the middle-range hybrid HISS and plain r²SCAN. Each has its own band edges and its own curves, along the line between the two charges' minima. A small v is a vacancy. These missed their lab check: half of 16 in HSE06 were 0.12 to 2.3 eV where the measured activation energy is under 0.09, so a high one doesn't show that the real capture is slow."], "members": [{"member": "(+1/0)", "note": "Its own record has further notes. HSE06's and DD-r²SCAN's rest on an extended curve.", "HSE06": 0.09, "DD-r²SCAN": 0.01, "HISS": 0.03}, {"member": "(0/-1)", "note": "Its own record has further notes. HSE06's, DD-r²SCAN's, HISS's and r²SCAN's rest on an extended curve.", "HSE06": 0.0, "DD-r²SCAN": 0.03, "HISS": 0.01, "r²SCAN": 0.0}], "agreement": {"margin": 0.03, "all methods": {"on_each_member's_sign": {"agree": 0, "disagree": 0, "too_close_to_tell": 2}, "on_each_pair's_order": {"agree": 0, "disagree": 0, "too_close_to_tell": 1}}, "DD-r²SCAN against HSE06": {"on_each_member's_sign": {"agree": 0, "disagree": 0, "too_close_to_tell": 2}, "on_each_pair's_order": {"agree": 0, "disagree": 0, "too_close_to_tell": 1}, "mean_difference": -0.025, "mean_absolute_difference_as_percent_of_the_mean_size": 122.2, "mean_absolute_difference_in_changes_between_members_as_percent_of_their_mean_size": 122.2}, "HISS against HSE06": {"on_each_member's_sign": {"agree": 0, "disagree": 0, "too_close_to_tell": 2}, "on_each_pair's_order": {"agree": 0, "disagree": 0, "too_close_to_tell": 1}, "mean_difference": -0.025, "mean_absolute_difference_as_percent_of_the_mean_size": 77.8, "mean_absolute_difference_in_changes_between_members_as_percent_of_their_mean_size": 77.8}}}]}